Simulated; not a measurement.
{"series": "Crystals of M(C11H17)(C7H5F6) (C11H17 is CCc1c(C)c(C)[c-](C)c1C; C7H5F6 is C=C(C=C([CH2-])C(F)(F)F)C(F)(F)F)", "what_changes": "the metal M, or the crystal's form", "about": "These values are gathered from the members' own records, and the series may have further members that aren't given here. A pair of members is compared in the methods that have both. The methods disagree on it if two put it in opposite orders, each by more than any stated margin, and it's otherwise too close to tell if one is within that margin. Signs are counted likewise. A percentage is null where the mean size is within the margin. Agreement between methods doesn't show that they're right.", "quantities": [{"quantity": "the static energy of sublimation, in kJ/mol", "methods_and_checks": ["Plane-wave PAW DFT in VASP 6.6.1, at 520 eV, without spin–orbit coupling. rev-vdW-DF2 relaxed the crystal, with its cell and in its starting symmetry unless a mode at Γ proved clearly unstable, and the free molecule. r²SCAN-D4, r²SCAN+rVV10 and, in all but the dearest crystals, PBE0-D4 are single points on those structures. The compound is taken to stay this crystal and to evaporate whole: melting, other crystal forms, the loss of a ligand and decomposition weren't calculated, so a value doesn't show that it can be sublimed. In a check against measurements, rev-vdW-DF2 met our marks for enthalpies and temperatures, but missed our mark for changes between like compounds. They're mostly halides, carbonyls, cyclopentadienyls and β-diketonates, with no amide or alkoxide. Some vibrations, single points and gases' shapes were redone after its first scores. On 69 measured crystals the enthalpy's mean error was 13% in rev-vdW-DF2, 13% in r²SCAN-D4, 19% in r²SCAN+rVV10 and 11% in PBE0-D4, with biases of +8%, +3%, +17% and +3%. Part of that is the measurements', as two of one compound differ by 13% on average, in the 39 that have several. In rev-vdW-DF2 the change between 92 like pairs was off by 14 kJ/mol (81% of its mean size), with the right sign in 40 of the 53 changes of 10 kJ/mol or more. On 29, the kelvins at which a measured pressure is reached were off by 8%, 12%, 8% and 12%, in that order of methods, and the pressures by a mean 1.0, 1.6, 1.0 and 1.7 powers of ten. For the 16 metal-organics, hypothetical packings included, log10 of the calculated pressure over the measured one averaged +1.2, +1.9, +0.1 and +2.4, and 9 M(acac)3's entropies of sublimation were 12 to 20% too high, which r²SCAN+rVV10's high enthalpies offset. Hypothetical packings were off by 24% in 25 enthalpies and 15% in 6 temperatures, in rev-vdW-DF2. The worst temperature, ZrBr4's, was off by -44%."], "members": [{"member": "Ru(C11H17)(C7H5F6) in P2_1, COD 8100669", "rev-vdW-DF2": 111.9, "r²SCAN-D4": 99.7, "r²SCAN+rVV10": 124.4, "PBE0-D4": 87.1}, {"member": "Os(C11H17)(C7H5F6) in P2_1, hypothetical, packed as its analogue in COD 8100669", "rev-vdW-DF2": 111.8, "r²SCAN-D4": 99.8, "r²SCAN+rVV10": 124.0, "PBE0-D4": 88.5}], "agreement": {"margin": 2.0, "all methods": {"on_each_member's_sign": {"agree": 2, "disagree": 0}, "on_each_pair's_order": {"agree": 0, "disagree": 0, "too_close_to_tell": 1}}, "r²SCAN-D4 against rev-vdW-DF2": {"on_each_member's_sign": {"agree": 2, "disagree": 0}, "on_each_pair's_order": {"agree": 0, "disagree": 0, "too_close_to_tell": 1}, "mean_difference": -12.1, "mean_absolute_difference_as_percent_of_the_mean_size": 10.8, "mean_absolute_difference_in_changes_between_members_as_percent_of_their_mean_size": null}, "r²SCAN+rVV10 against rev-vdW-DF2": {"on_each_member's_sign": {"agree": 2, "disagree": 0}, "on_each_pair's_order": {"agree": 0, "disagree": 0, "too_close_to_tell": 1}, "mean_difference": 12.4, "mean_absolute_difference_as_percent_of_the_mean_size": 11.0, "mean_absolute_difference_in_changes_between_members_as_percent_of_their_mean_size": null}, "PBE0-D4 against rev-vdW-DF2": {"on_each_member's_sign": {"agree": 2, "disagree": 0}, "on_each_pair's_order": {"agree": 0, "disagree": 0, "too_close_to_tell": 1}, "mean_difference": -24.1, "mean_absolute_difference_as_percent_of_the_mean_size": 21.5, "mean_absolute_difference_in_changes_between_members_as_percent_of_their_mean_size": null}}}]}